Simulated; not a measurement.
{"formula": "(NH4)2PdCl6", "space_group": "Fm-3m", "property": "relaxed structure and formation energy", "method": {"name": "r²SCAN+rVV10", "program": "dft", "known_error": "On molecular and organic crystals with hydrogen in our tests, none with a Hubbard U, it put 14 formation energies 0.1 eV per atom below their measured enthalpies, and made volumes 5% too small, on average. Its competing phases and elements may have used any of our builds. Put on one zero, their energies agreed within 0.13 meV per atom in nine of ten, but about one magnetic run in fifty ended in another state."}, "notes": ["A learned potential took the relaxation's first steps, and DFT finished it. No distortion of lower symmetry was looked for, except any that an order of spins or orbitals brings, so the crystal may be unstable against one.", "The hull is built from a list of measured and predicted phases of these elements, in the same method. Most of those were relaxed by a learned potential and then loosely by DFT, which in a few left the potential's cell as it was.", "In our tests the cohesive energies of 22 transition metals missed by 0.4 eV per atom on average, and a compound carries its elements' errors in proportion.", "The formation energy leaves out zero-point energy, which matters with so much hydrogen, and in our tests those of compounds rich in N–H bonds lay 0.06 to 0.19 eV per atom below their measured enthalpies.", "The cohesive energy is relative to free atoms, and not to free molecules."], "caution": "Some of these results are doubtful; see the notes after them.", "values": {"formation_energy_eV_per_atom": -0.719, "energy_above_hull_meV_per_atom": 5, "cohesive_energy_eV_per_atom": 3.11, "band_gap_eV": 1.2, "gap_is_direct": false, "least_direct_gap_eV": 1.22, "density_g_per_cm3": 2.59, "volume_Å3_per_atom": 13.41, "magnetic_order": "none", "dimensions_of_bonding": 0, "is_polar": false, "nearest_neighbours_Å": {"N–H": 1.02, "Pd–Cl": 2.33}, "neighbours": {"N": "4 H at 1.02 Å", "H": "1 N at 1.02 Å, facing 3 Cl at 2.68 Å (N–H···Cl 130°)", "Pd": "6 Cl at 2.33 Å [PdCl₆ octahedron]", "Cl": "1 Pd at 2.33 Å"}, "lowest_mixture_of_other_formulas": [{"formula": "NH4Cl", "space_group": "P-43m", "share_of_atoms": 0.431, "formation_energy_eV_per_atom": -0.706, "structure_is_from": "the Materials Project"}, {"formula": "NH4(HCl)3Cl", "space_group": "R3c", "share_of_atoms": 0.314, "formation_energy_eV_per_atom": -0.674, "structure_is_by_analogy": true}, {"formula": "PdCl3", "space_group": "C2/c", "share_of_atoms": 0.235, "formation_energy_eV_per_atom": -0.661, "structure_is_by_analogy": true}, {"formula": "N2", "space_group": "P4_2/mnm", "share_of_atoms": 0.02, "formation_energy_eV_per_atom": -0.047, "structure_is_from": "the Materials Project"}], "energy_above_that_mixture_meV_per_atom": -46}, "measured": ["Measured: density 2.418 g/cm³ (298 K).", "Measured: density 2.418 g/cm³ (I1_1 cubic).", "Measured: formation enthalpy -244.2 kcal/mol."], "structure": {"cell": {"a": 9.697}, "sites": [["N", "8c", 0.25, 0.25, 0.25], ["H", "32f", 0.311, 0.311, 0.311], ["Pd", "4a", 0, 0, 0], ["Cl", "24e", 0.2401, 0, 0]], "relaxed_in": "r²SCAN+rVV10", "before_relaxation": {"source": "a calculated one from the Materials Project", "space_group": "Fm-3m", "cell": {"a": 9.764}, "sites": [["N", "8c", 0.25, 0.25, 0.25], ["H", "32f", 0.3106, 0.3106, 0.3106], ["Pd", "4a", 0, 0, 0], ["Cl", "24e", 0.2383, 0, 0]]}}, "notes_on_the_results": {"notes": ["The strongest bonds, judged by their lengths, form separate PdCl₆ and NH₄ groups, and the shortest contact between those is H–Cl at 2.68 Å. Between atoms other than H it is N–Cl at 3.43 Å.", "The formation energy is relative to N₂ molecules, H₂ molecules, fcc Pd (ferromagnetic in r²SCAN+rVV10, unlike the real metal; the moments lower that metal by about 10 meV per Pd atom) and Cl₂ molecules.", "The crystal lies 5 meV per atom above another structure of this formula, one from the Materials Project in space group P2_1/c. That structure has a formation energy of −0.724 eV per atom and 13.5 Å³ per atom, and is listed with 34 atoms in its primitive cell. On its own mesh of k-points, that structure's gap is 1.3 eV in r²SCAN+rVV10. The Materials Project or the COD lists a sample in that space group.", "The relaxed crystal is itself among the listed phases, one from the Materials Project, and the Materials Project or the COD lists a sample in its space group.", "No moments survive from a start with parallel spins.", "The band gap is indirect, from Γ to X. The least direct gap lies at X.", "In our tests on crystals of molecules, so narrow a gap in r²SCAN+rVV10 was typically 25 to 40% narrower than HSE06's."]}, "run_times": {"relaxation_and_ground_state": ["r²SCAN+rVV10 single point (17 atoms, 4×4×4 k-mesh, spin-polarised): 6 s on 4 vCPUs (AMD EPYC).", "r²SCAN+rVV10 relaxation (17 atoms, 4×4×4 k-mesh, 7 steps): 16 s on 4 vCPUs (Intel Xeon).", "r²SCAN+rVV10 relaxation (17 atoms, 6×6×6 k-mesh, 2 steps): 6 s on 16 vCPUs (AMD EPYC).", "r²SCAN+rVV10 single point with band energies, 2 runs (17 atoms, 4×4×4 k-mesh): 8 s (bands at 20 k-points) and 9 s (bands at 5 k-points) on 4 vCPUs.", "Together these used 4.2 vCPU-minutes."]}}